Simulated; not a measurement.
{"formula": "Ca2LaBiO6", "space_group": "P2_1/c", "property": "relaxed structure and formation energy", "method": {"name": "r²SCAN", "program": "dft", "known_error": "On oxides and halides in our tests, it missed measured formation enthalpies by 0.07 eV per atom and volumes by 1% on average. Its competing phases and elements may have used any of our builds. Put on one zero, their energies agreed within 0.13 meV per atom in nine of ten, but about one magnetic run in fifty ended in another state."}, "notes": ["The values with spin–orbit coupling rest on a further run, with no atom moved. All the others leave it out. In our tests on four compounds of Pb, formation energies lay 0.12 eV per atom below measured enthalpies on average without the coupling, and 0.03 below with it.", "The hull is built from a list of measured and predicted phases of these elements, in the same method. Most of those were relaxed by a learned potential and then loosely by DFT, which in a few left the potential's cell as it was.", "Without spin–orbit coupling, which lowers free atoms of Tl, Pb, Bi and Po, the cohesive energy is too high.", "A label such as O1 counts that element's sites, in the structure's order.", "The formation energy is relative to fcc Ca, double hcp La, rhombohedral Bi and O₂ molecules.", "The gap in r²SCAN is typically 20 to 30% too narrow, by our tests."], "values": {"formation_energy_eV_per_atom": -2.594, "energy_above_hull_meV_per_atom": 53, "cohesive_energy_eV_per_atom": 5.34, "band_gap_eV": 2.54, "gap_is_direct": false, "least_direct_gap_eV": 2.91, "density_g_per_cm3": 5.89, "volume_Å3_per_atom": 14.76, "magnetic_order": "none", "formation_energy_with_spin_orbit_eV_per_atom": -2.548, "band_gap_with_spin_orbit_eV": 2.57, "least_direct_gap_with_spin_orbit_eV": 2.94, "dimensions_of_bonding": 3, "is_polar": false, "nearest_neighbours_Å": {"Bi–O": 2.09, "La–O": 2.32, "Ca–O": 2.33}, "neighbours": {"Ca": "7 O at 2.33 to 3.03 Å [1 more O at 3.35 Å]", "La": "6 O (2 at 2.32, 2 at 2.42 and 2 at 2.47 Å) [LaO₆ octahedron, angles 80 to 100°]", "Bi": "6 O (2 at 2.09, 2 at 2.12 and 2 at 2.13 Å) [BiO₆ octahedron, angles 87 to 93°]", "O1": "1 Bi at 2.12 Å, 2 Ca at 2.34 and 2.40 Å and 1 La at 2.47 Å", "O2": "1 Bi at 2.09 Å, 1 La at 2.32 Å and 3 Ca (1 at 2.33, 1 at 2.72 and 1 at 3.03 Å)", "O3": "1 Bi at 2.13 Å, 2 Ca at 2.37 and 2.64 Å and 1 La at 2.42 Å"}, "shortest_distances_of_other_pairs_Å": {"Ca–La": 3.38, "Ca–Bi": 3.47, "Ca–Ca": 3.96}, "lowest_mixture_of_other_formulas": [{"formula": "Ca4Bi2O9", "space_group": "P2_1/c", "share_of_atoms": 0.5, "formation_energy_eV_per_atom": -2.258, "structure_is_by_analogy": true}, {"formula": "La3BiO7", "space_group": "Cmcm", "share_of_atoms": 0.367, "formation_energy_eV_per_atom": -2.929, "structure_is_from": "Alexandria"}, {"formula": "CaO", "space_group": "Fm-3m", "share_of_atoms": 0.133, "formation_energy_eV_per_atom": -3.219, "structure_is_from": "the Materials Project"}], "energy_above_that_mixture_meV_per_atom": 38}, "structure": {"cell": {"a": 5.772, "b": 6.085, "c": 10.249, "beta": 124.9}, "sites": [["Ca", "4e", 0.2434, 0.0477, 0.7332], ["La", "2a", 0, 0, 0], ["Bi", "2d", 0.5, 0, 0.5], ["O", "4e", 0.1407, 0.0856, 0.2713], ["O", "4e", 0.2406, 0.6715, 0.0457], ["O", "4e", 0.4194, 0.2157, 0.09]], "relaxed_in": "r²SCAN", "before_relaxation": {"source": "a guess, made by putting other elements into a known structure and scaling its cell", "space_group": "P2_1/c", "cell": {"a": 5.893, "b": 6.068, "c": 10.313, "beta": 124.36}, "sites": [["Ca", "4e", 0.2641, 0.0517, 0.7528], ["La", "2a", 0, 0, 0], ["Bi", "2d", 0.5, 0, 0.5], ["O", "4e", 0.154, 0.0534, 0.2745], ["O", "4e", 0.2762, 0.6722, 0.0621], ["O", "4e", 0.4048, 0.2104, 0.0646]]}}, "notes_on_the_results": {"notes": ["DFT reaches this structure both by itself and after a learned potential has taken the relaxation's first steps. No distortion of lower symmetry was looked for, except any that an order of spins or orbitals brings, so the crystal may be unstable against one.", "Through its 7 O, Ca shares a face with 1 La, edges with 3 Ca, 1 La and 3 Bi, and corners with 4 Ca, 2 La and 1 Bi. Through its 6 O, La shares faces with 2 Ca, edges with 2 Ca, and corners with 4 Ca and 6 Bi. Through its 6 O, Bi shares edges with 6 Ca, and corners with 2 Ca and 6 La.", "The crystal lies 53 meV per atom above another structure of this formula, one from our own calculations in space group P2_1. That structure has a formation energy of −2.647 eV per atom and 14.4 Å³ per atom, and is listed with 20 atoms in its primitive cell. On its own mesh of k-points, that structure's gap is 3.0 eV in r²SCAN.", "No moments survive from a start with parallel spins.", "The band gap is indirect, from the zone-boundary point k = (0.5, 0, −1) to Γ. The least direct gap lies at a point near k = (0, 0.07, 0). Here k is in the reciprocal axes of the conventional cell."]}, "run_times": {"relaxation_and_ground_state": ["The learned potential PET-MAD, first guess at the structure, which DFT may not use (20 atoms): 19 s on 4 vCPUs (AMD EPYC).", "r²SCAN single point, 3 runs (20 atoms): from 9 s (24 k-points) to 22 s (36 k-points, spin-polarised) on 4 vCPUs (AMD EPYC), summing to 53 s.", "r²SCAN single point (20 atoms, 140 k-points): 12 s on 16 vCPUs (AMD EPYC).", "r²SCAN relaxation, 2 runs (20 atoms): 9 s (36 k-points, 5 steps) and 9 s (24 k-points, 6 steps) on 16 vCPUs (AMD EPYC).", "r²SCAN single point with band energies, 2 runs (20 atoms, 36 k-points): 10 s (bands at 36 k-points) and 14 s (bands at 97 k-points) on 16 vCPUs (AMD EPYC).", "r²SCAN single point with band energies (20 atoms, 36 k-points, bands at 9 k-points): 14 s on 4 vCPUs (AMD EPYC).", "r²SCAN+SOC single point with band energies (20 atoms, 24 k-points, bands at 14 k-points): 15 s on 16 vCPUs (AMD EPYC).", "Together these used 24 vCPU-minutes."]}}